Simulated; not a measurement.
{"series": "Ir(Me-amd)(CO)2* → Ir(CH3NC(CH3)NCH2)(CO)2* + H* (Me-amd is N,N'-dimethylacetamidinate, C4H9N2), on the clean faces of conductors", "what_changes": "the face", "about": "These values are gathered from the members' own records, and the series may have further members that aren't given here. A pair of members is compared in the methods that have both. The methods disagree on it if two put it in opposite orders, each by more than any stated margin, and it's otherwise too close to tell if one is within that margin. Signs are counted likewise. A percentage is null where the mean size is within the margin. Agreement between methods doesn't show that they're right.", "quantities": [{"quantity": "the reaction's energy, in eV", "methods_and_checks": ["Plane-wave PAW DFT. rev-vdW-DF2 made the structures and vibrations, from starts that learned potentials proposed, and r²SCAN+rVV10, optB88-vdW and RPBE are single points on those structures. optB88-vdW is close kin to rev-vdW-DF2, so their agreement shows little, and RPBE has no dispersion, so it binds large fragments too weakly. A star marks what is adsorbed. Each fragment is alone in its cell on a clean face, where a film that grows is crowded and rough. Energies are electronic, with no zero-point energy unless they say so. Against 9 binding energies of H, O and small molecules on Ru, Rh and Ir, derived from measurements, the mean absolute error was 0.33 eV (29% of the mean size) in rev-vdW-DF2, 0.49 (43%) in r²SCAN+rVV10, 0.33 (29%) in optB88-vdW and 0.29 (25%) in RPBE. In rev-vdW-DF2, all of them were too strong. RPBE's error is mostly that of NH₃ and two alkanes, which it binds too weakly or not at all. In rev-vdW-DF2, 7 differences between them of over 0.2 eV (0.61 on average) were 25% off, and 100% had the right sign. So rev-vdW-DF2 missed our pass mark (0.2 eV and 25%, with differences under 50% off and 85% right in sign). Trends between faces are barely tested. No measured case had a halogen, a precursor or a large ligand, or was on Mo or a compound. In all 26 whole reactions that were checked against tabulated enthalpies (of metal halides, carbonyls and RuO₄), all four methods put the way from the gaseous precursor to the film too far uphill, by a mean 1.6 to 1.9 eV a molecule (47% to 57% of the mean size). Their spread doesn't show this error, and how it's shared among the steps is unknown."], "members": [{"member": "Ir(111)", "rev-vdW-DF2": -0.35, "r²SCAN+rVV10": -0.49, "optB88-vdW": -0.21, "RPBE": 0.4}, {"member": "IrAl(110)", "rev-vdW-DF2": -0.12, "r²SCAN+rVV10": -0.2, "optB88-vdW": 0.03, "RPBE": -0.15}], "agreement": {"margin": 0.05, "all methods but RPBE": {"on_each_member's_sign": {"agree": 1, "disagree": 0, "too_close_to_tell": 1}, "on_each_pair's_order": {"agree": 1, "disagree": 0}}, "all methods": {"on_each_member's_sign": {"agree": 0, "disagree": 1, "too_close_to_tell": 1}, "on_each_pair's_order": {"agree": 0, "disagree": 1}}, "r²SCAN+rVV10 against rev-vdW-DF2": {"on_each_member's_sign": {"agree": 2, "disagree": 0}, "on_each_pair's_order": {"agree": 1, "disagree": 0}, "mean_difference": -0.11, "mean_absolute_difference_as_percent_of_the_mean_size": 46.8, "mean_absolute_difference_in_changes_between_members_as_percent_of_their_mean_size": 26.1}, "optB88-vdW against rev-vdW-DF2": {"on_each_member's_sign": {"agree": 1, "disagree": 0, "too_close_to_tell": 1}, "on_each_pair's_order": {"agree": 1, "disagree": 0}, "mean_difference": 0.145, "mean_absolute_difference_as_percent_of_the_mean_size": 61.7, "mean_absolute_difference_in_changes_between_members_as_percent_of_their_mean_size": 4.3}, "RPBE against rev-vdW-DF2": {"on_each_member's_sign": {"agree": 1, "disagree": 1}, "on_each_pair's_order": {"agree": 0, "disagree": 1}, "mean_difference": 0.36, "mean_absolute_difference_as_percent_of_the_mean_size": 166.0, "mean_absolute_difference_in_changes_between_members_as_percent_of_their_mean_size": 339.1}}}, {"quantity": "the barrier, as the rise from the reactants to the highest of them, the top and the products, in eV", "methods_and_checks": ["Plane-wave PAW DFT. rev-vdW-DF2 made the structures and vibrations, from starts that learned potentials proposed, and r²SCAN+rVV10, optB88-vdW and RPBE are single points on those structures. optB88-vdW is close kin to rev-vdW-DF2, so their agreement shows little, and RPBE has no dispersion, so it binds large fragments too weakly. A star marks what is adsorbed. Each fragment is alone in its cell on a clean face, where a film that grows is crowded and rough. Energies are electronic, with no zero-point energy unless they say so. Against 15 barriers of small molecules on Ru, Rh, Ir and NiAl, derived from measurements (three are those of functionals that match molecular beams, one of them RPBE), the mean absolute error was 0.41 eV (46% of the mean size) in rev-vdW-DF2, 0.50 (55%) in r²SCAN+rVV10, 0.35 (39%) in optB88-vdW and 0.16 (18%) in RPBE. On average rev-vdW-DF2 put the 7 from the gas 0.56 eV (77%) too low, the 5 splittings on the surface 0.29 eV (31%) too low and the 3 recombinations 0.28 eV (22%) too high. In rev-vdW-DF2, 29 differences between them of over 0.2 eV (0.87 on average) were 58% off, and 86% had the right sign. So rev-vdW-DF2 missed our pass mark (0.2 eV and 25%, with differences under 50% off and 85% right in sign). RPBE met it. Trends between faces are barely tested. No measured case had a halogen, a precursor or a large ligand, or was on Mo or a silicide. In all 26 whole reactions that were checked against tabulated enthalpies (of metal halides, carbonyls and RuO₄), all four methods put the way from the gaseous precursor to the film too far uphill, by a mean 1.6 to 1.9 eV a molecule (47% to 57% of the mean size). Their spread doesn't show this error, and how it's shared among the steps is unknown."], "members": [{"member": "Ir(111)", "rev-vdW-DF2": 0.47, "r²SCAN+rVV10": 0.4, "optB88-vdW": 0.52, "RPBE": 1.27}, {"member": "IrAl(110)", "rev-vdW-DF2": 0.65, "r²SCAN+rVV10": 0.59, "optB88-vdW": 0.8, "RPBE": 0.54}], "agreement": {"margin": 0.05, "all methods but RPBE": {"on_each_member's_sign": {"agree": 2, "disagree": 0}, "on_each_pair's_order": {"agree": 1, "disagree": 0}}, "all methods": {"on_each_member's_sign": {"agree": 2, "disagree": 0}, "on_each_pair's_order": {"agree": 0, "disagree": 1}}, "r²SCAN+rVV10 against rev-vdW-DF2": {"on_each_member's_sign": {"agree": 2, "disagree": 0}, "on_each_pair's_order": {"agree": 1, "disagree": 0}, "mean_difference": -0.065, "mean_absolute_difference_as_percent_of_the_mean_size": 11.6, "mean_absolute_difference_in_changes_between_members_as_percent_of_their_mean_size": 5.6}, "optB88-vdW against rev-vdW-DF2": {"on_each_member's_sign": {"agree": 2, "disagree": 0}, "on_each_pair's_order": {"agree": 1, "disagree": 0}, "mean_difference": 0.1, "mean_absolute_difference_as_percent_of_the_mean_size": 17.9, "mean_absolute_difference_in_changes_between_members_as_percent_of_their_mean_size": 55.6}, "RPBE against rev-vdW-DF2": {"on_each_member's_sign": {"agree": 2, "disagree": 0}, "on_each_pair's_order": {"agree": 0, "disagree": 1}, "mean_difference": 0.345, "mean_absolute_difference_as_percent_of_the_mean_size": 81.2, "mean_absolute_difference_in_changes_between_members_as_percent_of_their_mean_size": 505.6}}}]}